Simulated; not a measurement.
{"series": "Capture at the levels of Cr_Sn in rutile SnO₂", "what_changes": "the charge", "about": "These values are gathered from the members' own records, and the series may have further members that aren't given here. A pair of members is compared in the methods that have both. The methods disagree on it if two put it in opposite orders, each by more than any stated margin, and it's otherwise too close to tell if one is within that margin. Signs are counted likewise. A percentage is null where the mean size is within the margin. Agreement between methods doesn't show that they're right.", "quantities": [{"quantity": "the level above the valence band, in eV", "methods_and_checks": ["DFT, in supercells of 120 to 224 sites, with the screened hybrid HSE06, r²SCAN with 1/ε∞ of exact exchange (DD-r²SCAN), the middle-range hybrid HISS and plain r²SCAN. Each has its own band edges and its own curves, along the line between the two charges' minima. A small v is a vacancy. HSE06's levels passed their lab check, missing 55 measured ones, mostly in Si, Ge and GaN, by 0.13 eV on average (10% of the gap), while HISS's and r²SCAN's failed it. HSE06's differences within a host missed by 0.14 eV, nearly their own mean size, its only three in oxides were about 0.4 eV too shallow, and no gate oxide or silicon nitride was checked."], "members": [{"member": "(+2/+1)", "note": "Its own record has further notes.", "DD-r²SCAN": 0.98, "HISS": 1.01}, {"member": "(+1/0)", "note": "Its own record has further notes.", "HSE06": 0.41, "DD-r²SCAN": 0.58, "r²SCAN": 0.22}, {"member": "(0/-1)", "HSE06": 1.65, "DD-r²SCAN": 1.82, "HISS": 1.76, "r²SCAN": 1.28}]}, {"quantity": "the mean of the two charges' relaxation energies, in eV", "methods_and_checks": ["DFT, in supercells of 120 to 224 sites, with the screened hybrid HSE06, r²SCAN with 1/ε∞ of exact exchange (DD-r²SCAN), the middle-range hybrid HISS and plain r²SCAN. Each has its own band edges and its own curves, along the line between the two charges' minima. A small v is a vacancy. These missed their lab check: 20 in HSE06, mostly in GaN, were too large by 0.17 eV on average (53% of their mean), as an offset and not a factor, though changes within a host were good to 28%."], "members": [{"member": "(+2/+1)", "note": "Its own record has further notes. HSE06's rests on an extended curve.", "HSE06": 1.18, "DD-r²SCAN": 1.28, "HISS": 1.33}, {"member": "(+1/0)", "note": "Its own record has further notes.", "HSE06": 0.77, "DD-r²SCAN": 0.82, "HISS": 0.99, "r²SCAN": 0.62}, {"member": "(0/-1)", "HSE06": 0.85, "DD-r²SCAN": 0.9, "HISS": 0.96, "r²SCAN": 0.74}], "agreement": {"margin": 0.03, "all methods": {"on_each_member's_sign": {"agree": 3, "disagree": 0}, "on_each_pair's_order": {"disagree": 0}}, "DD-r²SCAN against HSE06": {"on_each_member's_sign": {"agree": 3, "disagree": 0}, "on_each_pair's_order": {"agree": 3, "disagree": 0}, "mean_difference": 0.0667, "mean_absolute_difference_as_percent_of_the_mean_size": 7.1, "mean_absolute_difference_in_changes_between_members_as_percent_of_their_mean_size": 12.2}, "HISS against HSE06": {"on_each_member's_sign": {"agree": 3, "disagree": 0}, "on_each_pair's_order": {"disagree": 0}, "mean_difference": 0.16, "mean_absolute_difference_as_percent_of_the_mean_size": 17.1, "mean_absolute_difference_in_changes_between_members_as_percent_of_their_mean_size": 26.8}, "r²SCAN against HSE06": {"on_each_member's_sign": {"disagree": 0}, "on_each_pair's_order": {"disagree": 0}, "mean_difference": -0.13, "mean_absolute_difference_as_percent_of_the_mean_size": 16.0, "mean_absolute_difference_in_changes_between_members_as_percent_of_their_mean_size": 50.0}}}, {"quantity": "the classical barrier to capturing an electron, in eV, where the level is in the gap and the curves give one under 2.5", "methods_and_checks": ["DFT, in supercells of 120 to 224 sites, with the screened hybrid HSE06, r²SCAN with 1/ε∞ of exact exchange (DD-r²SCAN), the middle-range hybrid HISS and plain r²SCAN. Each has its own band edges and its own curves, along the line between the two charges' minima. A small v is a vacancy. These missed their lab check: half of 16 in HSE06 were 0.12 to 2.3 eV where the measured activation energy is under 0.09, so a high one doesn't show that the real capture is slow."], "members": [{"member": "(+2/+1)", "note": "Its own record has further notes. HSE06's and DD-r²SCAN's rest on an extended curve."}, {"member": "(+1/0)", "note": "Its own record has further notes."}, {"member": "(0/-1)", "HSE06": 0.03, "r²SCAN": 0.02}]}, {"quantity": "the classical barrier to capturing a hole, in eV, where the level is in the gap and the curves give one under 2.5", "methods_and_checks": ["DFT, in supercells of 120 to 224 sites, with the screened hybrid HSE06, r²SCAN with 1/ε∞ of exact exchange (DD-r²SCAN), the middle-range hybrid HISS and plain r²SCAN. Each has its own band edges and its own curves, along the line between the two charges' minima. A small v is a vacancy. These missed their lab check: half of 16 in HSE06 were 0.12 to 2.3 eV where the measured activation energy is under 0.09, so a high one doesn't show that the real capture is slow."], "members": [{"member": "(+2/+1)", "note": "Its own record has further notes.", "DD-r²SCAN": 0.02, "HISS": 0.02}, {"member": "(+1/0)", "note": "Its own record has further notes.", "HSE06": 0.04, "DD-r²SCAN": 0.01, "HISS": 0.06, "r²SCAN": 0.07}, {"member": "(0/-1)", "note": "DD-r²SCAN's rests on an extended curve."}]}]}